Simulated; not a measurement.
{"formula": "C10H10N5O6V", "space_group": "P-1", "property": "band gap", "method": {"name": "HSE06, without phonons or spin–orbit coupling, but for the values that name the coupling", "program": "dft", "known_error": ""}, "notes": ["Coordinates of k are in the reciprocal axes of the conventional cell."], "values": {"band_gap_eV": 3.99, "gap_type": "indirect", "valence_top_at": "zone-boundary point k = (0.5, 0.5, 0.5)", "conduction_bottom_at": "zone-boundary point k = (0, 0.5, 0)", "least_direct_gap_eV": 4.05, "least_direct_gap_at": "zone-boundary point k = (0, 0.5, 0)", "band_gap_with_spin_orbit_eV": 3.99}, "structure": {"cell": {"a": 7.684, "b": 8.076, "c": 12.074, "alpha": 75.02, "beta": 85.2, "gamma": 65.04}, "sites": [["V", "2i", 0.1457, 0.0159, 0.2135], ["C", "2i", 0.2129, 0.8047, 0.4509], ["C", "2i", 0.2321, 0.4119, 0.7675], ["C", "2i", 0.2276, 0.2622, 0.3694], ["C", "2i", 0.2346, 0.975, 0.4626], ["C", "2i", 0.2503, 0.1265, 0.8729], ["C", "2i", 0.253, 0.2917, 0.4746], ["C", "2i", 0.2633, 1.0037, 0.5671], ["C", "2i", 0.4232, 0.3287, 0.7376], ["C", "2i", 0.4266, 0.1566, 0.1054], ["C", "2i", 0.4424, 0.0447, 0.8463], ["O", "2i", 0.0749, 0.8275, 0.7842], ["O", "2i", 0.1486, 0.9121, 0.1141], ["O", "2i", 0.1679, 0.8127, 0.3475], ["O", "2i", 0.2355, 0.6721, 0.5337], ["O", "2i", 0.2469, 0.2001, 0.1267], ["O", "2i", 0.4888, 0.2696, 0.0488], ["N", "2i", 0.1467, 0.312, 0.8358], ["N", "2i", 0.1882, 0.6321, 0.0129], ["N", "2i", 0.2196, 0.1031, 0.3644], ["N", "2i", 0.273, 0.1621, 0.573], ["N", "2i", 0.4724, 0.8536, 0.2206], ["H", "2i", 0.0727, 0.6198, 0.0583], ["H", "2i", 0.1521, 0.695, 0.9268], ["H", "2i", 0.1506, 0.5627, 0.7372], ["H", "2i", 0.1815, 0.0435, 0.9275], ["H", "2i", 0.2214, 0.7217, 0.0457], ["H", "2i", 0.2123, 0.3671, 0.2893], ["H", "2i", 0.2562, 0.423, 0.4795], ["H", "2i", 0.2733, 0.8986, 0.6463], ["H", "2i", 0.3026, 0.5012, 0.0229], ["H", "2i", 0.4913, 0.4108, 0.6815]], "relaxed_in": "r²SCAN+rVV10", "starting_structure": "a measured one from the Crystallography Open Database"}, "ground_state": {"method": "r²SCAN+rVV10", "program": "dft", "energy_above_hull_meV_per_atom": 200, "band_gap_eV": 2.78, "magnetic_order": "none"}, "notes_on_the_results": {"notes": ["Spin–orbit coupling doesn't change the gap in r²SCAN on this structure, and so is taken not to change HSE06's.", "The remaining notes are on the crystal's structure and ground state.", "Its volume ends 5% smaller than in the measured structure from which it began. The calculation leaves out thermal and zero-point expansion."]}, "run_times": {"this_property": ["HSE06 single point with band energies (64 atoms, 18 k-points, bands at 7 k-points): 91 s on 32 vCPUs (Intel Xeon).", "r²SCAN single point, 2 runs (64 atoms): 7 s (18 k-points) and 19 s (75 k-points) on 16 vCPUs (AMD EPYC).", "r²SCAN single point with band energies, 2 runs (64 atoms, 18 k-points): 32 s (bands at 95 k-points) and 32 s (bands at 45 k-points) on 16 vCPUs.", "r²SCAN+SOC single point with band energies (64 atoms, 18 k-points, with a search for the band edges over many further k-points): 30 s on 16 vCPUs (AMD EPYC).", "Together these used 81 vCPU-minutes.", "Of these, the runs added for a study of the band edges with spin–orbit coupling (methods run: r²SCAN, r²SCAN+SOC) used 32 vCPU-minutes.", "A calculation may also rest on runs that weren't added for it."]}}